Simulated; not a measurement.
{"formula": "GdSc(BO3)2", "space_group": "R-3", "property": "relaxed structure and formation energy", "method": {"name": "r²SCAN", "program": "dft", "known_error": "On oxides and halides in our tests, it missed measured formation enthalpies by 0.07 eV per atom and volumes by 1% on average. Its competing phases and elements may have used any of our builds. Put on one zero, their energies agreed within 0.13 meV per atom in nine of ten, but about one magnetic run in fifty ended in another state."}, "notes": ["A learned potential took the relaxation's first steps, and DFT finished it. No distortion of lower symmetry was looked for, except any that an order of spins or orbitals brings, so the crystal may be unstable against one.", "The hull is built from a list of measured and predicted phases of these elements, in the same method. Most of those were relaxed by a learned potential and then loosely by DFT, which in a few left the potential's cell as it was.", "In our tests the cohesive energies of 22 transition metals missed by 0.4 eV per atom on average, and a compound carries its elements' errors in proportion.", "Our list of phases has no other structure of this formula, so none was compared.", "The gap in r²SCAN is typically 20 to 30% too narrow, by our tests.", "r²SCAN can choose the wrong magnetic order, or give one to a crystal that really has none."], "caution": "Some of these results are doubtful; see the notes after them.", "values": {"formation_energy_eV_per_atom": -3.278, "energy_above_hull_meV_per_atom": 14, "cohesive_energy_eV_per_atom": 7.03, "band_gap_eV": 4.56, "gap_is_direct": false, "least_direct_gap_eV": 4.75, "density_g_per_cm3": 4.76, "volume_Å3_per_atom": 11.15, "magnetic_order": "ferromagnetic", "kind_of_order_is_decided_in_this_method": false, "net_moment_μB_per_formula_unit": 7.0, "dimensions_of_bonding": 3, "is_polar": false, "nearest_neighbours_Å": {"B–O": 1.38, "Sc–O": 2.12, "Gd–O": 2.34}, "neighbours": {"Gd": "6 O at 2.34 Å [GdO₆ octahedron]", "Sc": "6 O at 2.12 Å [ScO₆ octahedron]", "B": "3 O at 1.38 Å", "O": "1 B at 1.38 Å, 1 Sc at 2.12 Å and 1 Gd at 2.34 Å"}, "shortest_distances_of_other_pairs_Å": {"Gd–Sc": 3.9}, "lowest_mixture_of_other_formulas": [{"formula": "GdBO3", "space_group": "C2/c", "share_of_atoms": 0.5, "formation_energy_eV_per_atom": -3.31, "structure_is_from": "the Materials Project"}, {"formula": "ScBO3", "space_group": "R-3c", "share_of_atoms": 0.5, "formation_energy_eV_per_atom": -3.273, "structure_is_from": "the Materials Project"}], "energy_above_that_mixture_meV_per_atom": 14}, "structure": {"cell": {"a": 4.898, "c": 16.097}, "sites": [["Gd", "3a", 0, 0, 0], ["Sc", "3b", 0, 0, 0.5], ["B", "6c", 0, 0, 0.2439], ["O", "18f", 0.0252, 0.2929, 0.2454]], "relaxed_in": "r²SCAN", "before_relaxation": {"source": "a guess, made by putting other elements into another crystal's structure, and relaxing or resizing it with learned potentials", "space_group": "R-3", "cell": {"a": 4.905, "c": 16.083}, "sites": [["Gd", "3a", 0, 0, 0], ["Sc", "3b", 0, 0, 0.5], ["B", "6c", 0, 0, 0.2436], ["O", "18f", 0.0233, 0.2919, 0.2452]]}}, "notes_on_the_results": {"notes": ["The lowest orders that were compared lie within 1 meV per magnetic atom of each other, so in this method the crystal would order only below about 10 K, if at all, unless other pairs of spins couple more strongly.", "Through its 6 O, Gd shares corners with 6 Sc and 6 B. Through its 6 O, Sc shares corners with 6 Gd and 6 B. Through its 3 O, B shares corners with 3 Gd and 3 Sc.", "The formation energy is relative to ferromagnetic hcp Gd, hcp Sc (ferromagnetic in r²SCAN, unlike the real metal; the moments lower that metal by about 40 meV per Sc atom), α-rhombohedral B and O₂ molecules.", "The relaxed crystal is itself among the listed phases, one built by analogy with a form of TmScB₂O₆.", "The magnetic order is undecided, since the lowest states are too close to rank with confidence.", "The gap depends on the order: in r²SCAN and on the same k-points, another state, with opposed spins and no net moment, has a gap that is 0.08 eV wider.", "The band gap runs from the top of the valence bands at the zone-boundary point k = (0, 0.5, 1) in the majority spin to the bottom of the conduction bands at Γ in the other. The least direct gap within one spin lies at the zone-boundary point k = (0, 0.5, 1). Here k is in the reciprocal axes of the conventional cell."]}, "run_times": {"relaxation_and_ground_state": ["The learned potential PET-OMat, first guess at the structure, which DFT may not use (10 atoms): 13 s on 4 vCPUs (AMD EPYC).", "r²SCAN single point, 5 runs (spin-polarised): from 14 s (10 atoms, 108 k-points, light settings) to 19 s (20 atoms, 49 k-points, light settings) on 4 vCPUs (Intel Xeon), summing to 81 s.", "r²SCAN single point, 5 runs (spin-polarised): from 6 s (20 atoms, 64 k-points, light settings) to 15 s (20 atoms, 256 k-points) on 16 vCPUs, summing to 51 s.", "r²SCAN relaxation (10 atoms, 98 k-points, spin-polarised, 6 steps): 7 s on 16 vCPUs (Intel Xeon).", "r²SCAN single point with band energies, 2 runs (10 atoms, 8×8×8 k-mesh, spin-polarised): 7 s (bands at 138 k-points) and 12 s (bands at 32 k-points) on 16 vCPUs.", "Together these used 27 vCPU-minutes."]}}